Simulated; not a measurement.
{"formula": "BaZn2SnBi", "space_group": "P4/nmm", "property": "optical response and colour of a metal", "method": {"name": "r²SCAN+rVV10", "program": "dft", "known_error": "In our tests on 21 metals, its reflectance near 633 nm missed the measured one by 4 percentage points in the median, but by 19 to 28 in copper, TiN and AuAl₂, and in an earlier test by 38 in VN."}, "notes": ["The spectrum is that of independent particles, without local fields or spin–orbit coupling. The free electrons' damping isn't calculated, but taken as 0.1 eV. The transitions between bands are smeared by 0.1 eV, and their lifetimes, which would smooth peaks and dips, are left out.", "A reflectance is a flat surface's at normal incidence, and the colour is that of its mirror reflection in daylight. They and ε are means over polarisations. The film is free-standing and has that mean ε, and the sunlight is AM1.5G. The sphere is far smaller than the wavelength, and a value for a range is a mean over photon energy.", "The lowest plasmon is taken as the first energy at which ε₁ rises through zero with an ε₂ under 2, or under 5 if that zero is sharp. The strongest peak of energy loss can lie far higher. Over 8 eV ε₁ often grazes zero, so the plasmon can be many eV wide, and another zero could have counted. Its energy hasn't been tested against measurement."], "values": {"unscreened_plasma_energy_of_free_electrons_eV": 4.54, "least_unscreened_plasma_energy_over_polarisations_eV": 1.34, "polarisation_of_plasmon_and_onset": "across c", "lowest_plasmon_eV": 11.35, "interband_onset_eV": null, "reflectance_percent": {"450 nm": 56, "550 nm": 58, "633 nm": 57, "650 nm": 57}, "permittivity_at_633_nm": {"ε1": 5.7, "ε2": 28}, "interband_ε2": {"0.5 eV": 23, "0.75 eV": 20, "1 eV": 18, "1.25 eV": 12, "1.5 eV": 13, "2 eV": 27, "3 eV": 18, "5 eV": 6.0}, "colour_CIELAB": {"L*": 80, "a*": -1, "b*": 1, "C*": 2}, "sunlight_absorbed_by_an_opaque_piece_percent": 43, "daylight_through_a_10_nm_film_percent": 17, "width_of_hyperbolic_range_eV": 0.26, "absorption_of_a_small_sphere_in_water_um2_per_um3": {"400 to 700 nm": 12, "700 to 1350 nm": 5.0}, "mean_interband_ε2_from_800_to_2500_nm": 17}, "structure": {"origin_choice": 2, "cell": {"a": 4.925, "c": 10.951}, "sites": [["Ba", "2c", 0.25, 0.25, 0.2342], ["Zn", "2a", 0.75, 0.25, 0], ["Zn", "2c", 0.25, 0.25, 0.6395], ["Sn", "2c", 0.25, 0.25, 0.8779], ["Bi", "2b", 0.75, 0.25, 0.5]], "relaxed_in": "r²SCAN+rVV10", "starting_structure": "a calculated one, made by putting other elements into a structure from the Materials Project or the Crystallography Open Database and relaxing it with the learned potential PET-OMat"}, "ground_state": {"method": "r²SCAN+rVV10", "program": "dft", "energy_above_hull_meV_per_atom": 25, "magnetic_order": "none"}, "notes_on_the_results": {"notes": ["The free electrons' plasma energy is 4.54 eV (5.5 across c and 1.3 along c). The plasmon is given for light polarised across c, where the crystal conducts best. That polarisation's ε₁ first rises through zero at 1.45 eV, but with an ε₂ of 17 that is too damped to count as a plasmon. The lowest zero that is sharp, or has little loss, is the plasmon at 11.35 eV.", "Up to 8 eV, the mean ε₂ of the transitions between bands has a local peak of 28 at 1.9 eV. For light polarised across c, the ε₂ of the transitions between bands is already over 1 at 0.3 eV, the lowest energy that is looked at, so no onset is given. A clear window, in which it stays under 1 just above the plasmon, is looked for only where the plasmon lies under 5 eV.", "At 633 nm, by axis, ε is −0.45 + 24i across c and 18 + 35i along c.", "The absorption of a small sphere of it in water has no strong, clear peak between 0.5 and 5 eV, but rises to 86 μm² per μm³ by 5 eV. The sphere's plasmon needs ε₁ near −3.5 and a small ε₂.", "From 0.47 eV to 0.73 eV the crystal is hyperbolic: ε₁ is negative for one polarisation and positive for another, and in both larger in size than ε₂. The loss matters least at 0.63 eV, where ε is −54 + 37i across c and 16 + 11i along c. Its lower end is set by the positive ε₁, and just beyond it ε is 12 + 12i along c. Its upper end is set by the negative ε₁, and just beyond it ε is −32 + 33i across c."]}, "run_times": {"this_property": ["r²SCAN+rVV10 single point with independent-particle optics (10 atoms, 256 k-points, 128-point k-mesh for the optics, 148 bands, k·p interpolation between the k-points): 93 s on 4 vCPUs (AMD EPYC)."]}}